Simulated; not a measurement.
{"formula": "CsSnCl3", "space_group": "Pm-3m", "property": "an insulator's quasiparticle gap, as photoemission measures it", "method": {"name": "G₀W₀, starting from the crystal as relaxed in r²SCAN+rVV10", "program": "dft", "settings": {"start": "r²SCAN"}, "as_run": ["G₀W₀ from r²SCAN, by the DFT code, on the structure that r²SCAN+rVV10 relaxed in the DFT code, with the screening's full dependence on frequency and without spin–orbit coupling or phonons."], "by_quantity": ["band gap, least direct gap: G₀W₀ from r²SCAN"], "in_general": "One step of many-body perturbation theory corrects a starting functional's band edges for screened exchange and correlation. Excitons, phonons and spin–orbit coupling, which usually lower absorption edges, are left out. Started from r²SCAN it averaged 0.1 eV above 24 simple solids' measured gaps, and started from HSE06 0.3, scattering by 0.2. From r²SCAN, shallow filled d levels left gaps too narrow, by 1.4 eV in CuCl and 0.5 in ZnO, probably partly because our basis is incomplete. The DFT code calculates the quasiparticle levels. Our own scripts extrapolate them in plane waves and k-points, interpolate the corrections onto the crystal's denser bands, and for heavy atoms may estimate spin–orbit coupling from its effect in r²SCAN."}, "notes": ["G₀W₀ from r²SCAN, by the DFT code, on the structure that r²SCAN+rVV10 relaxed in the DFT code, with the screening's full dependence on frequency and without spin–orbit coupling or phonons."], "caution": "Some of these results are doubtful; see the notes after them.", "values": {"band_gap_by_G₀W₀_from_r²SCAN_in_eV": 1.87, "least_direct_gap_by_G₀W₀_from_r²SCAN_in_eV": 1.87, "excess_of_the_least_direct_gap_over_the_band_gap_by_G₀W₀_from_r²SCAN_in_eV": 0}, "structure": {"cell": {"a": 5.521}, "sites": [["Cs", "1a", 0, 0, 0], ["Sn", "1b", 0.5, 0.5, 0.5], ["Cl", "3c", 0, 0.5, 0.5]], "relaxed_in": "r²SCAN+rVV10", "starting_structure": "a calculated one from the Materials Project"}, "notes_on_the_results": {"notes": ["Band gap by G₀W₀: 1.87 eV, direct, at R.", "In r²SCAN without rVV10, G₀W₀'s two edge states lie 0.84 eV apart. With bare exact exchange in place of r²SCAN's exchange and correlation they would lie 5.0 eV apart, so screening takes back 3.1 eV. The quasiparticles' weights Z are 0.76 at the top and 0.78 at the bottom.", "Convergence: 256 k-points, with the screening and the empty bands cut off at 100 eV, give an unconverged 1.51 eV. Extrapolating the mesh, from 128 and 256 points, changes that by +0.05 eV. Extrapolating the basis, by runs with harder PAW files and cutoffs of up to 400 eV on a coarser mesh, and by a remainder that is fitted to higher cutoffs in small cells, changes it by +0.32 eV. The numerical error is about ±0.07 eV, mostly from the basis.", "G₀W₀ more than doubles r²SCAN's gap, so it depends more than usual on that start. In our tests on 14 such crystals, a start from HSE06 gave 0.1 to 1.3 eV more, with a median of 0.45. Spin–orbit coupling narrows r²SCAN's gap by 0.35 eV, and with its effect on each edge G₀W₀ would give about 1.52 eV."], "on_the_method": {"caveats": ["The numerical error is about ±0.07 eV, mostly from the basis.", "G₀W₀ more than doubles r²SCAN's gap, so it depends more than usual on that start. In our tests on 14 such crystals, a start from HSE06 gave 0.1 to 1.3 eV more, with a median of 0.45."], "uncertainty_of_the_calculation": {"band gap": "0.07 eV"}}}, "run_times": {"this_calculation": ["G₀W₀@r²SCAN quasiparticle energies with their ground state, 6 runs (5 atoms): from 9 s (2 k-points, 404 bands, 100 eV screening cutoff) to 41 s (2 k-points, 1,628 bands, 260 eV screening cutoff) on 4 vCPUs (Intel Xeon), summing to 2.6 min.", "G₀W₀@r²SCAN quasiparticle energies with their ground state, 2 runs (5 atoms): 25 s (2 k-points, 3,083 bands, 400 eV screening cutoff) and 25 s (256 k-points, 404 bands, 100 eV screening cutoff) on 16 vCPUs.", "r²SCAN+rVV10 single point with band energies, 2 runs (5 atoms, 128 k-points): 8 s (bands at 16 k-points) and 8 s (bands at 9 k-points) on 4 vCPUs (Intel Xeon).", "r²SCAN single point, 2 runs (5 atoms): 5 s (256 k-points) and 6 s (54 k-points) on 4 vCPUs (AMD EPYC).", "r²SCAN single point with band energies, 2 runs (5 atoms, 128 k-points): 6 s (bands at 48 k-points) and 6 s (bands at 2 k-points) on 4 vCPUs (AMD EPYC).", "r²SCAN+SOC single point with band energies (5 atoms, 5×5×5 k-mesh, with a search for the band edges over many further k-points): 10 s on 16 vCPUs (Intel Xeon).", "Together these used 29 vCPU-minutes."]}}